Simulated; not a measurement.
{"formula": "GaAlF6", "space_group": "R-3", "property": "point defect", "of": {"defect": "Si on Al's site"}, "method": {"name": "r²SCAN supercell at one k-point, searched from several starting structures in PBEsol, relaxed in VASP, given its energies by single points in our DFT code, corrected for its size, and set against HSE06's band edges", "program": "VASP 6.6.1 for the supercells' structures, with our DFT code for their energies, our DFT code for the band edges and the permittivity, and pydefect 0.10.1 for the correction", "known_error": "Twenty donors' levels were 0.15 eV from measured ones on average, but the seven deeper than 0.1 eV were 0.4 off and the worst 1.4; formation energies were 0.5 eV off for Schottky and Frenkel pairs, nearly all in halides, and a like calculation of neutral oxygen vacancies was 0.8 eV off. All those tests but the oxygen vacancies' had VASP's energies for the supercells, and not our DFT code's. The cells weren't relaxed again in our DFT code, which would usually change the energies only slightly. A capture's relaxation and emission peak are more sensitive to that."}, "notes": ["Charges from +1 to −1 were calculated, in a supercell of 64 atoms whose images lie 9.8 Å apart. There, at one mean-value k-point, away from Γ, VASP relaxed ten defect structures with PBEsol, and then, with r²SCAN, the best at each charge that the defect held. A relaxation stops, often at its first step in the second functional, once it is predicted to gain under 4 meV more in the first or 8 meV in the second, and that gain is counted. One that runs out of steps may have up to 50 meV left. The size correction (after Kumagai and Oba) uses a static permittivity of 5.2 to 5.7 by axis.", "The remaining notes are on the crystal's structure and ground state.", "The gap of a halide in r²SCAN is typically 25 to 35% too narrow, by our tests."], "caution": "Some of these results are doubtful; see the notes after them.", "values": {"host_band_gap_eV": 8.92, "stable_charges": [1, 0], "further_charges_may_be_stable": true, "transition_levels": [{"charges": "+1/0", "above_valence_band_eV": 7.04, "below_conduction_band_eV": 1.89, "kind": "electron localised at the defect"}], "formation_energy_with_fermi_level_at_valence_band_top_eV": {"+1": -5.5, "0": 1.53}, "formation_energy_with_fermi_level_in_mid_gap_eV": -1.04, "growth_for_these_energies": {"favours_the_defect": "most", "chemical_potentials_from_elements_at_0_K_eV": {"Si": -1.42, "Al": -3.87}, "in_equilibrium_with": ["elemental Ga", "solid AlF₃ from the Materials Project", "solid GaF₃ from the Materials Project", "solid SiF₄ from the Materials Project"]}, "unpaired_electrons": {"+1": 0, "0": 1}, "capture_of_a_carrier": {"charge_before": 0, "captures": "hole", "zero_phonon_line_eV": 7.04, "relaxation_energy_eV": 2.36, "mean_phonon_energy_meV": 64, "huang_rhys_factor": 36.8, "classical_barrier_to_nonradiative_capture_eV": 2.32, "emission_peak_if_radiative_eV": 4.68, "emission_width_at_300_K_eV": 1.0}}, "structure": {"cell": {"a": 4.903, "c": 12.792}, "sites": [["Ga", "3a", 0, 0, 0], ["Al", "3b", 0, 0, 0.5], ["F", "18f", 0.0082, 0.3986, 0.2481]], "relaxed_in": "r²SCAN", "starting_structure": "a calculated one from the Alexandria database"}, "ground_state": {"method": "r²SCAN", "program": "our DFT code", "energy_above_hull_meV_per_atom": 4, "magnetic_order": "none"}, "notes_on_the_results": {"notes": ["Aligned by the mean electrostatic potential, HSE06's valence-band top lies 1.15 eV below r²SCAN's, and its conduction-band bottom 0.36 eV above r²SCAN's, whose gap is 7.41 eV with the supercell's settings. Unless it is said below, a deep level stays put while those edges move, so its depth changes by that edge's shift.", "The formation energies and levels are from single points in our DFT code with r²SCAN, at the same k-point, on the structures that VASP relaxed: the perfect cell's and the defect's at charges of +1, 0 and −1, and also as the trapped electron distorts it. The elements' energies are our DFT code's too, as the chemical potentials are. The structures, the spins, the orbitals that decide which states count and the relaxation that follows a capture are VASP's. So are r²SCAN's own gap and band edges above, and the energy by which the perfect crystal traps a carrier, which therefore compares only roughly with the energies here.", "At the level (+1/0) the electron is localised on a single Ga (one with 6 F neighbours). Its energy is taken from the orbital that it fills, in the distorted cell with that orbital empty, since r²SCAN would spread it out, and moves with the conduction-band bottom from r²SCAN to HSE06. It isn't known whether the defect can turn negative, since no starting structure put a second electron into the first one's distortion.", "At a charge of +1, it has 6 F at 1.70 Å, where Al had 6 F at 1.81 Å. At a charge of 0 the defect has the localised electron. 58% of its orbital is on one Ga, with 27% in all on four F nearby. The Ga's 6 bonds to F, of 1.88 to 2.01 Å, lengthen by between 0.12 and 0.26 Å.", "These energies put the crystal 4 meV per atom above its competing phases of other formulas, which is within the functional's error, so it is taken as level with them, which narrows the chemical potentials' range or fixes them.", "At a charge of 0 the defect can capture a hole from the valence-band top, which frees 7.04 eV. The atoms then move, by 2.9 amu^½ Å in mass-weighted distance, and give 2.36 eV to phonons, so the emission peaks at 4.68 eV. Of that relaxation, 0.59 eV is the correction for the cell's size, mostly for the ions' polarisation beyond it. The motion and its forces are only those within the cell. By the forces that set off that motion, the phonons' mean energy is 64 meV, and so the Huang–Rhys factor is 37. That makes the band 0.92 eV wide at half its height in the cold, and 1.00 eV at 300 K. The two states' parabolas cross 2.3 eV up, which is the classical barrier to capture without light. Any error in HSE06's gap passes into these energies. Stiff modes rule the phonons' mean energy, so the Huang–Rhys factor is a lower bound. The hole is taken from its band's edge, though by this method it first traps itself in this crystal, by 1.74 eV, which would lower the zero-phonon line by as much. In our tests in GaN, this method's emission peaks were 0.15 to 0.9 eV too low.", "By this method an electron also traps itself in the perfect crystal, by 0.82 eV, so no more than the rest of its depth binds it to the defect.", "With the Fermi level at the valence-band top, the formation energy is 12.17 eV at a charge of −1. By these runs that charge is never stable, and in a larger cell the defect may not keep it.", "F₂ is taken as no richer than at 1000 K and 1 bar, and all else is at 0 K. With the Fermi level less than 5.50 eV above the valence-band top its energy is below zero, so it would form until it had pushed the Fermi level back.", "Only the nearest neighbours are listed, so longer bonds may be left out. HSE06 often makes so wide a gap too narrow, by a few tenths of an eV or, in the widest, by over 2 eV, so levels may lie further from one edge or both than is given, and one just inside the true gap may be missed. The edges' error also passes into the formation energies of charged states, and of those with a shallow or localised carrier."]}, "run_times": {"this_property": ["Our DFT code, r²SCAN single point (8 atoms, 100 k-points): 5 s on 4 vCPUs (AMD EPYC).", "Our DFT code, HSE06 single point with band energies (8 atoms, 4×4×4 k-mesh, bands at 1 k-point): 15 s on 16 vCPUs (AMD EPYC).", "Our DFT code, r²SCAN single point with band energies (8 atoms, 6×6×6 k-mesh, bands at 4 k-points): 6 s on 4 vCPUs (AMD EPYC).", "Our DFT code, r²SCAN DFPT Γ-point phonons, permittivity and Born charges with their ground state (8 atoms, 100 k-points, further k-points of its own for the field's response): 11 s on 16 vCPUs (AMD EPYC).", "pydefect, finite-size charge corrections, 14 runs: 2 to 3 s each on 4 vCPUs, summing to 31 s.", "Our DFT code, r²SCAN single point, 5 runs (64 atoms, 1 k-point): from 11 s to 75 s (spin-polarised) on 4 vCPUs (Intel Xeon), summing to 3.6 min.", "Our DFT code, r²SCAN single point with band energies (8 atoms, 6×6×6 k-mesh, bands at 18 k-points): 16 s on 4 vCPUs (Intel Xeon).", "Its runs, timed or not, include those on the perfect crystal, and any on an element, but not those behind its hull of competing phases."]}}